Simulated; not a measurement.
{"formula": "NaTiVO5", "space_group": "C2/c", "property": "band gap", "method": {"name": "HSE06, without phonons or spin–orbit coupling, but for the values that name the coupling", "program": "dft", "known_error": "In our tests on 25 oxides of early transition metals to which it gave 2 to 4 eV, HSE06 missed the measured gap, mostly an edge of absorption, by 0.4 eV on average, and was usually too wide."}, "notes": ["Coordinates of k are in the reciprocal axes of the conventional cell."], "values": {"band_gap_eV": 3.85, "gap_type": "direct", "valence_top_at": "zone-boundary point k = (0, 1, 0)", "conduction_bottom_at": "zone-boundary point k = (0, 1, 0)", "least_direct_gap_eV": 3.85, "band_gap_with_spin_orbit_eV": 3.85}, "structure": {"cell": {"a": 6.831, "b": 8.861, "c": 7.143, "beta": 113.66}, "sites": [["Na", "4e", 0, 0.3205, 0.25], ["Ti", "4a", 0, 0, 0], ["V", "4e", 0, 0.6776, 0.25], ["O", "4e", 0, 0.0608, 0.25], ["O", "8f", 0.0951, 0.2095, 0.6105], ["O", "8f", 0.1947, 0.4383, 0.9094]], "relaxed_in": "r²SCAN", "starting_structure": "a calculated one from the Alexandria database"}, "ground_state": {"method": "r²SCAN", "program": "dft", "energy_above_hull_meV_per_atom": 5, "band_gap_eV": 2.7, "magnetic_order": "none"}, "notes_on_the_results": {"notes": ["Spin–orbit coupling doesn't change the gap in r²SCAN on this structure, and so is taken not to change HSE06's."]}, "run_times": {"this_property": ["HSE06 single point with band energies (16 atoms, 48 k-points, bands at 6 k-points): 15 s on 16 vCPUs (AMD EPYC).", "r²SCAN+SOC single point with band energies (16 atoms, 48 k-points, with a search for the band edges over many further k-points): 6 s on 16 vCPUs (AMD EPYC).", "Together these used 5.6 vCPU-minutes.", "Of these, the runs added for a study of the band edges with spin–orbit coupling (methods run: r²SCAN+SOC) used 96 vCPU-seconds.", "A calculation may also rest on runs that weren't added for it."]}}